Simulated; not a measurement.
{"material": "amorphous Ti₂Y₂O₇ on Si", "family": "amorphous insulators on silicon, germanium and other cubic channels", "design": {"channel": "Si", "host": "Ti", "guest": "Y", "share": 0.5, "nitrogen": 0}, "what": "one periodic stack of amorphous Ti₂Y₂O₇ and Si(001), with two interfaces", "formula": "Ti20Y20O86Si88", "method": "A stack is periodic, with two abrupt interfaces on Si(001), and has no native oxide, interlayer, hydrogen or fixed charge. The insulator has just enough extra anions to take the electrons of the faces' cut bonds. The insulator was melted and quenched between the faces by the learned potential PET-MAD, with every mass set to 25 u, under restraints that keep the channel whole, its back bonds free of anions, the anions apart and the film unpolarised. Then r²SCAN relaxed it for up to about eight steps at one k-point, with the channel's inner planes held, and lined up the two sides by the potentials at their atoms. The insulator's edges are medians over 6 cells of the glass alone, which PET-MAD quenched and r²SCAN relaxed. They are from PBE0 with 1/ε∞ of exact exchange, in one snapshot of PET-MAD's zero-point and 300 K vibrations. The channel's edges are HSE06's at r²SCAN's lattice, with the valence edge raised as spin–orbit coupling raises r²SCAN's. The code is our DFT code, but for the channel's lattice and spin–orbit shift and the glass's ε∞, which are VASP's.", "check_against_measurements": {"summary": "This method failed its check, against internal photoemission from one group on 12 channels and photoemission from seven groups on silicon. Between channels, a change in the insulator's conduction edge over the channel's valence edge was 0.68 eV off (root mean square), where 0.5 was allowed and predicting no change gives 0.70. A change of insulator was 0.69 eV off for electrons, against 0.64, and 0.87 for holes, against 0.92. Without silica, both were about twice as far off as predicting no change. Against internal photoemission, the conduction edges of insulators other than silica lay 0.5 eV too low on silicon, on average, and 0.5 eV too high on germanium. Barriers for holes were 0.7 eV too high on average, and Al₂O₃'s and HfO₂'s on silicon 0.9 to 2.3 eV too high. Nine of the alloy channels weren't compared, SiGe among them. The channel's gap, which the barrier for electrons subtracts, is unchecked, as are the density, the permittivity and the bonds.", "properties": {}}, "caveats": ["The potential feels no long-range field, and it sets where the ions near the interface end up, and so the interface's dipole. Melting eight pairs again in r²SCAN moved their mean barriers by up to 0.7 eV, and the standard errors leave that out.", "A stack has a gap if r²SCAN gives it over 0.3 eV at its one k-point. The others are averaged in, and the mean is unsound if they are the majority.", "By our own rule, a cell is partly crystallised if its cations' strongest Bragg peak is over half a perfect crystal's. Glassy ones have 0.15 to 0.4 of it, and some lie between.", "The hybrid's gaps of these glasses can miss those of real films by about 2 eV either way. Silica's is 9.9 eV against a measured 8.9 (Afanas'ev and Stesmans, 2000)."], "against_photoemission": "This very pair wasn't compared. In the check's TiO₂ on Si, the barrier for holes is 1.13 eV above one group's measured value. In the check's Y₂O₃ on Si, the insulator's conduction edge over the channel's valence edge is 0.13 eV below the median of 2 series of measurements (whose values span 0.4 eV), and the barrier for holes is 0.14 eV below the median of 2 series of measurements (whose values span 0.8 eV). This design may miss by another amount.", "this_stack": {"electron_barrier_ev": 0.73, "hole_barrier_ev": 3.374, "r2scan_gap_at_one_k_point_ev": 0.446}, "mean_of_all_stacks": {"electron_barrier_ev": 0.731, "hole_barrier_ev": 3.373, "percent_with_a_gap": 100.0}, "partly_crystallised": false, "strongest_bragg_peak_of_the_cations": 0.308, "mean_atom_of_the_channel_faces": {"bonds_to_insulator_anions": 2.0, "bonds_to_insulator_cations": 0.0, "bonds_along_the_face": 0.0, "share_with_under_four_bonds": 0.0}, "largest_force_left_ev_angstrom": 0.128, "quench_ps": 13.8, "structure_from_learned_potential": {"lattice_angstrom": [[10.88, 0.0, 0.0], [0.0, 10.88, 0.0], [0.0, 0.0, 30.403]], "sites_fractional": [["Si", 0.0245, 0.0178, 0.4477], ["Si", 0.2321, 0.2213, 0.4491], ["Si", 0.9881, 0.4881, 0.4528], ["Si", 0.286, 0.7606, 0.449], ["Si", 0.4718, 0.9871, 0.4523], ["Si", 0.7825, 0.2786, 0.4507], ["Si", 0.5269, 0.523, 0.4459], ["Si", 0.7211, 0.7406, 0.4522], ["Si", 0.1274, 0.3766, 0.4061], ["Si", 0.3743, 0.1236, 0.4023], ["Si", 0.1314, 0.869, 0.4061], ["Si", 0.3846, 0.6254, 0.4005], ["Si", 0.6372, 0.3788, 0.403], ["Si", 0.8808, 0.1295, 0.4048], ["Si", 0.6214, 0.8836, 0.4061], ["Si", 0.8747, 0.6316, 0.4085], ["Si", 0.0031, 0.2532, 0.3587], ["Si", 0.2494, 0.9972, 0.3583], ["Si", 0.0005, 0.7502, 0.3607], ["Si", 0.2512, 0.4997, 0.359], ["Si", 0.5033, 0.253, 0.3594], ["Si", 0.7517, 0.0035, 0.3604], ["Si", 0.505, 0.7567, 0.3576], ["Si", 0.7565, 0.5067, 0.3586], ["Si", 0.125, 0.125, 0.3131], ["Si", 0.375, 0.375, 0.3131], ["Si", 0.125, 0.625, 0.3131], ["Si", 0.375, 0.875, 0.3131], ["Si", 0.625, 0.125, 0.3131], ["Si", 0.875, 0.375, 0.3131], ["Si", 0.625, 0.625, 0.3131], ["Si", 0.875, 0.875, 0.3131], ["Si", 0.0, 0.0, 0.2684], ["Si", 0.25, 0.25, 0.2684], ["Si", 0.0, 0.5, 0.2684], ["Si", 0.25, 0.75, 0.2684], ["Si", 0.5, 0.0, 0.2684], ["Si", 0.75, 0.25, 0.2684], ["Si", 0.5, 0.5, 0.2684], ["Si", 0.75, 0.75, 0.2684], ["Si", 0.125, 0.375, 0.2237], ["Si", 0.375, 0.125, 0.2237], ["Si", 0.125, 0.875, 0.2237], ["Si", 0.375, 0.625, 0.2237], ["Si", 0.625, 0.375, 0.2237], ["Si", 0.875, 0.125, 0.2237], ["Si", 0.625, 0.875, 0.2237], ["Si", 0.875, 0.625, 0.2237], ["Si", 0.0, 0.25, 0.1789], ["Si", 0.25, 0.0, 0.1789], ["Si", 0.0, 0.75, 0.1789], ["Si", 0.25, 0.5, 0.1789], ["Si", 0.5, 0.25, 0.1789], ["Si", 0.75, 0.0, 0.1789], ["Si", 0.5, 0.75, 0.1789], ["Si", 0.75, 0.5, 0.1789], ["Si", 0.125, 0.125, 0.1342], ["Si", 0.375, 0.375, 0.1342], ["Si", 0.125, 0.625, 0.1342], ["Si", 0.375, 0.875, 0.1342], ["Si", 0.625, 0.125, 0.1342], ["Si", 0.875, 0.375, 0.1342], ["Si", 0.625, 0.625, 0.1342], ["Si", 0.875, 0.875, 0.1342], ["Si", 0.9989, 0.0001, 0.0896], ["Si", 0.2473, 0.2528, 0.0873], ["Si", 0.9987, 0.499, 0.0865], ["Si", 0.2499, 0.7488, 0.0915], ["Si", 0.4988, 0.0003, 0.09], ["Si", 0.7532, 0.2489, 0.0907], ["Si", 0.4998, 0.5, 0.0891], ["Si", 0.7501, 0.7472, 0.0867], ["Si", 0.1237, 0.3734, 0.0386], ["Si", 0.3754, 0.1253, 0.0449], ["Si", 0.1252, 0.8726, 0.0478], ["Si", 0.3686, 0.623, 0.046], ["Si", 0.6278, 0.3724, 0.0472], ["Si", 0.8744, 0.1232, 0.0446], ["Si", 0.6185, 0.8734, 0.044], ["Si", 0.8696, 0.6192, 0.0389], ["Si", 0.9765, 0.2585, 0.996], ["Si", 0.2671, 0.9778, 0.0038], ["Si", 0.0204, 0.7365, 0.0012], ["Si", 0.2274, 0.5295, 0.9972], ["Si", 0.5197, 0.2352, 0.0026], ["Si", 0.7202, 0.0256, 0.0027], ["Si", 0.4678, 0.7679, 0.0018], ["Si", 0.7615, 0.4632, 0.9952], ["Y", 0.5132, 0.9952, 0.8374], ["O", 0.2906, 0.2744, 0.6225], ["Y", 0.0478, 0.9813, 0.8199], ["O", 0.2897, 0.5073, 0.9489], ["O", 0.7393, 0.7301, 0.6372], ["O", 0.025, 0.2133, 0.6368], ["Y", 0.4169, 0.5028, 0.7298], ["Y", 0.8891, 0.7792, 0.6889], ["O", 0.1129, 0.2965, 0.7204], ["O", 0.3806, 0.5581, 0.6619], ["O", 0.0097, 0.1959, 0.947], ["O", 0.6788, 0.8969, 0.8698], ["O", 0.8839, 0.1821, 0.7899], ["O", 0.6477, 0.4075, 0.6567], ["O", 0.3326, 0.0979, 0.7159], ["Ti", 0.273, 0.8089, 0.7613], ["O", 0.0206, 0.642, 0.7275], ["O", 0.2759, 0.6872, 0.4966], ["Y", 0.2563, 0.4679, 0.5125], ["O", 0.4601, 0.17, 0.8098], ["O", 0.5675, 0.6502, 0.7187], ["Y", 0.1562, 0.2914, 0.7915], ["O", 0.1514, 0.7965, 0.8075], ["O", 0.1625, 0.3973, 0.8617], ["O", 0.7775, 0.9718, 0.9572], ["O", 0.2719, 0.6594, 0.8777], ["O", 0.8687, 0.749, 0.8501], ["Ti", 0.3285, 0.7257, 0.5558], ["Y", 0.4961, 0.718, 0.6474], ["Y", 0.4616, 0.4154, 0.6151], ["O", 0.7599, 0.1785, 0.6755], ["Ti", 0.3481, 0.9534, 0.6766], ["O", 0.6191, 0.1283, 0.9874], ["O", 0.0232, 0.5976, 0.8751], ["Y", 0.8083, 0.5625, 0.8845], ["Y", 0.6806, 0.75, 0.5647], ["O", 0.4904, 0.0567, 0.4985], ["O", 0.1279, 0.12, 0.463], ["Y", 0.3618, 0.0963, 0.5876], ["O", 0.4594, 0.4527, 0.4862], ["O", 0.9301, 0.9971, 0.6898], ["O", 0.2799, 0.649, 0.7448], ["Ti", 0.6637, 0.2925, 0.7005], ["Y", 0.9734, 0.4406, 0.7109], ["O", 0.774, 0.3711, 0.7412], ["O", 0.6341, 0.9446, 0.785], ["O", 0.4568, 0.3953, 0.8667], ["O", 0.6941, 0.7204, 0.7825], ["O", 0.476, 0.3187, 0.6989], ["O", 0.2131, 0.0181, 0.641], ["O", 0.8652, 0.3564, 0.987], ["Ti", 0.8544, 0.8666, 0.9213], ["O", 0.8722, 0.5018, 0.6174], ["O", 0.31, 0.8013, 0.6473], ["O", 0.7959, 0.5804, 0.7044], ["O", 0.4422, 0.8595, 0.8888], ["Y", 0.1848, 0.6588, 0.6755], ["O", 0.4733, 0.3164, 0.9626], ["Ti", 0.737, 0.5539, 0.6422], ["O", 0.8855, 0.3823, 0.465], ["Y", 0.4903, 0.4862, 0.9282], ["Y", 0.5189, 0.2549, 0.5033], ["O", 0.1882, 0.9376, 0.8795], ["O", 0.1748, 0.7042, 0.5841], ["O", 0.0613, 0.4311, 0.9353], ["O", 0.9773, 0.811, 0.957], ["O", 0.8831, 0.9123, 0.7834], ["Ti", 0.0932, 0.0523, 0.9141], ["O", 0.9524, 0.9803, 0.889], ["O", 0.462, 0.0019, 0.6394], ["O", 0.0163, 0.9602, 0.5835], ["O", 0.2954, 0.2701, 0.4945], ["O", 0.5132, 0.6983, 0.9566], ["O", 0.7025, 0.8799, 0.7059], ["O", 0.1958, 0.0349, 0.9619], ["O", 0.3672, 0.8735, 0.9876], ["O", 0.1347, 0.0987, 0.7765], ["O", 0.6022, 0.5748, 0.6023], ["O", 0.5964, 0.6248, 0.876], ["O", 0.1045, 0.4824, 0.6524], ["Ti", 0.1522, 0.8776, 0.6068], ["O", 0.7022, 0.4905, 0.9471], ["Ti", 0.7648, 0.84, 0.818], ["O", 0.1057, 0.165, 0.8698], ["O", 0.0032, 0.4269, 0.7849], ["Ti", 0.5162, 0.3363, 0.819], ["Ti", 0.5899, 0.7627, 0.9043], ["O", 0.622, 0.6286, 0.4659], ["Y", 0.0081, 0.6304, 0.802], ["O", 0.0451, 0.7794, 0.6461], ["Ti", 0.8358, 0.332, 0.8059], ["Ti", 0.2915, 0.8154, 0.8612], ["Y", 0.0168, 0.5773, 0.5746], ["Ti", 0.137, 0.3349, 0.6221], ["O", 0.6804, 0.3049, 0.8282], ["O", 0.8053, 0.5322, 0.8072], ["O", 0.4826, 0.7762, 0.5748], ["O", 0.3541, 0.3421, 0.7729], ["Y", 0.1153, 0.1018, 0.7032], ["O", 0.1932, 0.8886, 0.7198], ["O", 0.0561, 0.5353, 0.4974], ["O", 0.4361, 0.8562, 0.7214], ["O", 0.2718, 0.9076, 0.5643], ["O", 0.8988, 0.7304, 0.5567], ["O", 0.7132, 0.2342, 0.4939], ["Y", 0.7798, 0.0557, 0.7401], ["Ti", 0.4334, 0.2039, 0.7424], ["Ti", 0.1618, 0.5325, 0.8974], ["O", 0.7772, 0.9495, 0.5749], ["O", 0.4871, 0.2532, 0.5712], ["Ti", 0.7042, 0.5528, 0.758], ["O", 0.3778, 0.8668, 0.8082], ["O", 0.9652, 0.9576, 0.4909], ["Y", 0.8802, 0.078, 0.6264], ["O", 0.7528, 0.7331, 0.9272], ["O", 0.1261, 0.6382, 0.9853], ["O", 0.3784, 0.8725, 0.4621], ["O", 0.6019, 0.1677, 0.7403], ["O", 0.1268, 0.4007, 0.5673], ["Ti", 0.9025, 0.8911, 0.5421], ["O", 0.3571, 0.5563, 0.5658], ["Ti", 0.0319, 0.3146, 0.8958], ["O", 0.5665, 0.4678, 0.7771], ["O", 0.8934, 0.3612, 0.8674], ["O", 0.7498, 0.8071, 0.4984], ["Ti", 0.5936, 0.8165, 0.7414]]}, "structure_after_r2scan": {"lattice_angstrom": [[10.88, 0.0, 0.0], [0.0, 10.88, 0.0], [0.0, 0.0, 30.403]], "sites_fractional": [["Si", 0.0224, 0.0179, 0.4457], ["Si", 0.2283, 0.2209, 0.447], ["Si", 0.9848, 0.4858, 0.4506], ["Si", 0.2839, 0.7613, 0.447], ["Si", 0.469, 0.9869, 0.4505], ["Si", 0.7792, 0.2781, 0.4484], ["Si", 0.5253, 0.5232, 0.4448], ["Si", 0.7191, 0.7395, 0.4503], ["Si", 0.1257, 0.3767, 0.4049], ["Si", 0.372, 0.1234, 0.4013], ["Si", 0.1294, 0.8687, 0.4054], ["Si", 0.3832, 0.6254, 0.3997], ["Si", 0.6348, 0.3791, 0.402], ["Si", 0.8781, 0.1285, 0.404], ["Si", 0.62, 0.8837, 0.4056], ["Si", 0.8734, 0.6314, 0.4079], ["Si", 0.0015, 0.2517, 0.3581], ["Si", 0.2482, 0.9958, 0.3576], ["Si", 0.9996, 0.7495, 0.3599], ["Si", 0.2508, 0.4993, 0.3584], ["Si", 0.5021, 0.2525, 0.3588], ["Si", 0.7507, 0.0023, 0.3595], ["Si", 0.5046, 0.7566, 0.3571], ["Si", 0.7558, 0.5066, 0.3581], ["Si", 0.125, 0.125, 0.3131], ["Si", 0.375, 0.375, 0.3131], ["Si", 0.125, 0.625, 0.3131], ["Si", 0.375, 0.875, 0.3131], ["Si", 0.625, 0.125, 0.3131], ["Si", 0.875, 0.375, 0.3131], ["Si", 0.625, 0.625, 0.3131], ["Si", 0.875, 0.875, 0.3131], ["Si", 0.0, 0.0, 0.2684], ["Si", 0.25, 0.25, 0.2684], ["Si", 0.0, 0.5, 0.2684], ["Si", 0.25, 0.75, 0.2684], ["Si", 0.5, 0.0, 0.2684], ["Si", 0.75, 0.25, 0.2684], ["Si", 0.5, 0.5, 0.2684], ["Si", 0.75, 0.75, 0.2684], ["Si", 0.125, 0.375, 0.2237], ["Si", 0.375, 0.125, 0.2237], ["Si", 0.125, 0.875, 0.2237], ["Si", 0.375, 0.625, 0.2237], ["Si", 0.625, 0.375, 0.2237], ["Si", 0.875, 0.125, 0.2237], ["Si", 0.625, 0.875, 0.2237], ["Si", 0.875, 0.625, 0.2237], ["Si", 0.0, 0.25, 0.1789], ["Si", 0.25, 0.0, 0.1789], ["Si", 0.0, 0.75, 0.1789], ["Si", 0.25, 0.5, 0.1789], ["Si", 0.5, 0.25, 0.1789], ["Si", 0.75, 0.0, 0.1789], ["Si", 0.5, 0.75, 0.1789], ["Si", 0.75, 0.5, 0.1789], ["Si", 0.125, 0.125, 0.1342], ["Si", 0.375, 0.375, 0.1342], ["Si", 0.125, 0.625, 0.1342], ["Si", 0.375, 0.875, 0.1342], ["Si", 0.625, 0.125, 0.1342], ["Si", 0.875, 0.375, 0.1342], ["Si", 0.625, 0.625, 0.1342], ["Si", 0.875, 0.875, 0.1342], ["Si", 0.9995, 0.9994, 0.0896], ["Si", 0.2475, 0.2522, 0.0871], ["Si", 0.9991, 0.4981, 0.0861], ["Si", 0.2507, 0.7479, 0.0911], ["Si", 0.4982, 0.0004, 0.0899], ["Si", 0.7531, 0.2492, 0.0904], ["Si", 0.5003, 0.4996, 0.089], ["Si", 0.7507, 0.7465, 0.0868], ["Si", 0.1237, 0.372, 0.0377], ["Si", 0.3748, 0.125, 0.0443], ["Si", 0.1265, 0.8728, 0.0474], ["Si", 0.3693, 0.6214, 0.045], ["Si", 0.6274, 0.3725, 0.0463], ["Si", 0.8737, 0.1213, 0.0444], ["Si", 0.618, 0.8721, 0.0443], ["Si", 0.8695, 0.6183, 0.0382], ["Si", 0.9749, 0.2565, 0.9959], ["Si", 0.2691, 0.976, 0.0032], ["Si", 0.0221, 0.7356, 0.0017], ["Si", 0.2263, 0.5292, 0.996], ["Si", 0.5194, 0.2347, 0.0022], ["Si", 0.7169, 0.0254, 0.0035], ["Si", 0.4684, 0.7678, 0.0017], ["Si", 0.763, 0.4614, 0.9946], ["Y", 0.5104, 0.9921, 0.8368], ["O", 0.2836, 0.272, 0.6214], ["Y", 0.048, 0.9752, 0.8198], ["O", 0.2879, 0.5065, 0.9472], ["O", 0.7309, 0.7263, 0.6345], ["O", 0.0182, 0.2105, 0.6339], ["Y", 0.4095, 0.4998, 0.7284], ["Y", 0.8814, 0.7747, 0.6857], ["O", 0.1068, 0.2928, 0.718], ["O", 0.3733, 0.5552, 0.6604], ["O", 0.0088, 0.191, 0.9467], ["O", 0.6787, 0.8923, 0.8677], ["O", 0.8785, 0.1862, 0.7843], ["O", 0.6401, 0.4034, 0.6536], ["O", 0.3269, 0.0964, 0.7141], ["Ti", 0.2685, 0.8065, 0.7596], ["O", 0.0124, 0.6399, 0.7249], ["O", 0.27, 0.687, 0.4948], ["Y", 0.2519, 0.4652, 0.5096], ["O", 0.4583, 0.1672, 0.8081], ["O", 0.5617, 0.6469, 0.7168], ["Y", 0.1507, 0.287, 0.7891], ["O", 0.1473, 0.7926, 0.8054], ["O", 0.1593, 0.3895, 0.8596], ["O", 0.7711, 0.97, 0.9573], ["O", 0.271, 0.6505, 0.873], ["O", 0.8662, 0.7365, 0.8436], ["Ti", 0.3227, 0.724, 0.5537], ["Y", 0.4908, 0.7141, 0.6454], ["Y", 0.453, 0.4135, 0.6125], ["O", 0.7556, 0.1763, 0.6734], ["Ti", 0.3424, 0.9517, 0.6745], ["O", 0.6183, 0.1279, 0.9864], ["O", 0.0217, 0.5906, 0.8728], ["Y", 0.8078, 0.5578, 0.883], ["Y", 0.6751, 0.7482, 0.562], ["O", 0.4874, 0.0562, 0.4971], ["O", 0.1243, 0.1204, 0.4619], ["Y", 0.3562, 0.0954, 0.5848], ["O", 0.4564, 0.4529, 0.485], ["O", 0.9229, 0.9931, 0.6874], ["O", 0.2731, 0.6462, 0.7427], ["Ti", 0.6571, 0.2889, 0.698], ["Y", 0.967, 0.4375, 0.709], ["O", 0.7654, 0.3707, 0.738], ["O", 0.6284, 0.9398, 0.7831], ["O", 0.4567, 0.394, 0.8657], ["O", 0.6982, 0.7186, 0.7776], ["O", 0.4707, 0.3162, 0.6975], ["O", 0.2065, 0.0154, 0.6393], ["O", 0.8656, 0.3545, 0.9845], ["Ti", 0.8538, 0.8678, 0.9229], ["O", 0.8611, 0.5006, 0.6108], ["O", 0.3051, 0.7991, 0.6454], ["O", 0.7903, 0.5751, 0.7002], ["O", 0.4425, 0.8514, 0.8863], ["Y", 0.1778, 0.6574, 0.6736], ["O", 0.4727, 0.3124, 0.9609], ["Ti", 0.7297, 0.549, 0.6384], ["O", 0.8825, 0.3808, 0.4635], ["Y", 0.49, 0.483, 0.9284], ["Y", 0.5157, 0.2538, 0.5008], ["O", 0.186, 0.9289, 0.8789], ["O", 0.1685, 0.7037, 0.5821], ["O", 0.0603, 0.4261, 0.9331], ["O", 0.9787, 0.8154, 0.9581], ["O", 0.8789, 0.9183, 0.7832], ["Ti", 0.0927, 0.0452, 0.9146], ["O", 0.9498, 0.9739, 0.8881], ["O", 0.455, 0.0021, 0.6373], ["O", 0.0105, 0.9589, 0.5809], ["O", 0.2923, 0.2697, 0.4924], ["O", 0.5176, 0.6988, 0.9562], ["O", 0.6957, 0.8779, 0.7033], ["O", 0.201, 0.0351, 0.9603], ["O", 0.3688, 0.8727, 0.9858], ["O", 0.128, 0.0946, 0.775], ["O", 0.5931, 0.5725, 0.5999], ["O", 0.5969, 0.6212, 0.8749], ["O", 0.0942, 0.4809, 0.6502], ["Ti", 0.146, 0.8767, 0.6042], ["O", 0.7035, 0.4889, 0.946], ["Ti", 0.7633, 0.8369, 0.8158], ["O", 0.1039, 0.1561, 0.8693], ["O", 0.0003, 0.4256, 0.7822], ["Ti", 0.512, 0.3344, 0.8175], ["Ti", 0.5922, 0.7587, 0.9035], ["O", 0.6203, 0.6286, 0.4655], ["Y", 0.0055, 0.6271, 0.7997], ["O", 0.0381, 0.7772, 0.6438], ["Ti", 0.8313, 0.3322, 0.8042], ["Ti", 0.291, 0.8088, 0.8597], ["Y", 0.0121, 0.5747, 0.5711], ["Ti", 0.13, 0.3328, 0.6201], ["O", 0.6761, 0.3023, 0.826], ["O", 0.7989, 0.5247, 0.8043], ["O", 0.4769, 0.7745, 0.5733], ["O", 0.3489, 0.3387, 0.7713], ["Y", 0.1082, 0.0978, 0.7015], ["O", 0.1877, 0.8857, 0.7182], ["O", 0.0521, 0.5329, 0.4957], ["O", 0.4306, 0.854, 0.7194], ["O", 0.2656, 0.9068, 0.5622], ["O", 0.8947, 0.7293, 0.5548], ["O", 0.7091, 0.2327, 0.4916], ["Y", 0.7748, 0.053, 0.7379], ["Ti", 0.4289, 0.2009, 0.7409], ["Ti", 0.1604, 0.5256, 0.8952], ["O", 0.7715, 0.9463, 0.5733], ["O", 0.4789, 0.2526, 0.569], ["Ti", 0.6983, 0.5492, 0.7547], ["O", 0.3733, 0.8649, 0.8067], ["O", 0.9617, 0.9569, 0.4889], ["Y", 0.8727, 0.0742, 0.6235], ["O", 0.7584, 0.7288, 0.9238], ["O", 0.1247, 0.6372, 0.9832], ["O", 0.3774, 0.8712, 0.4612], ["O", 0.5969, 0.1633, 0.7375], ["O", 0.123, 0.3981, 0.5654], ["Ti", 0.8957, 0.889, 0.5391], ["O", 0.3496, 0.555, 0.564], ["Ti", 0.031, 0.3073, 0.8945], ["O", 0.5607, 0.4664, 0.7753], ["O", 0.8937, 0.3549, 0.865], ["O", 0.7479, 0.8076, 0.4968], ["Ti", 0.5886, 0.8147, 0.7395]]}, "definitions": "The barrier for holes is the channel's valence edge less the insulator's, and that for electrons is the insulator's conduction edge less the channel's. By our own rule, the glass's valence edge passes over one filled level for every 20 anions, which in oxides usually puts it 0.2 to 0.7 eV under the highest, and with nitrogen can put it further. Its conduction edge passes over up to as many empty levels that are spread over fewer than ten atoms.", "run_times": ["r²SCAN and HSE06 on the channel's crystal in our DFT code (8 atoms): 26 s on 16 vCPUs (Intel Xeon).", "melt, quench and vibrations of the glass with PET-MAD, 6 runs (99 atoms): 2,020 to 2,360 s each on 4 vCPUs (AMD EPYC).", "r²SCAN relaxation of the glass in our DFT code, 6 runs (99 atoms): 101 to 805 s each on 16 vCPUs (AMD EPYC, Intel Xeon).", "levels of the glass in our DFT code, once with HSE06 and twice with dielectric-dependent PBE0, 6 runs (99 atoms): 215 to 1,195 s each on 16 vCPUs (AMD EPYC, Intel Xeon).", "melt and quench of the insulator on the channel with PET-MAD, 10 runs (214 atoms): 1,303 to 2,255 s each on 16 vCPUs (AMD EPYC).", "r²SCAN relaxation of the stack in our DFT code, 10 runs (214 atoms): 120 to 254 s each on 16 vCPUs (AMD EPYC, Intel Xeon)."]}